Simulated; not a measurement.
{"formula": "NbO(AsO4)", "space_group": "P4/n", "property": "point defect", "of": {"defect": "Pr on Nb's site"}, "method": {"name": "r²SCAN supercell at one k-point, searched from several starting structures in PBEsol, relaxed in VASP, given its energies by single points in our DFT code, corrected for its size, and set against HSE06's band edges, with the 4f electrons of Pr held in the core, as many as Pr³⁺ has", "program": "VASP 6.6.1 for the supercells' structures, with our DFT code for their energies, our DFT code for the band edges and the permittivity, and pydefect 0.10.1 for the correction", "known_error": "This sort of defect wasn't checked systematically, but donors' levels deeper than 0.1 eV were 0.4 eV from measured ones on average, and anion vacancies' 0.6 eV; any level at which the 4f shell of Pr gains or loses an electron is missing, and so is any charge that needs one, and localised holes were up to 0.8 eV too deep; formation energies were 0.5 eV off for Schottky and Frenkel pairs, nearly all in halides, and a like calculation of neutral oxygen vacancies was 0.8 eV off. All those tests but the oxygen vacancies' had VASP's energies for the supercells, and not our DFT code's. The cells weren't relaxed again in our DFT code, which would usually change the energies only slightly. A capture's relaxation and emission peak are more sensitive to that."}, "notes": ["Charges from +2 to −2 were calculated, in a supercell of 84 atoms whose images lie 10.1 Å apart. There, at one mean-value k-point, away from Γ, VASP relaxed 20 defect structures with PBEsol, and then, with r²SCAN, the best at each charge that the defect held. A relaxation stops, often at its first step in the second functional, once it is predicted to gain under 4 meV more in the first or 8 meV in the second, and that gain is counted. One that runs out of steps may have up to 50 meV left. The size correction (after Kumagai and Oba) uses a static permittivity of 7.8 to 16.2 by axis.", "The competing phases have Pr only as trivalent, so a real phase with another valence could raise the defect's least cost.", "The 4f electrons of Pr are held in the core, so any band edge, level or trapping that they would bring is left out.", "Its structure at a charge of 0 isn't described here, and may differ by bonds that are broken or made. Only the nearest neighbours are listed, so longer bonds may be left out. In such a compound of Nb, HSE06's gap may be too wide as well as too narrow, and the levels' depths err with it. The edges' error also passes into the formation energies of charged states, and of those with a shallow or localised carrier.", "The remaining notes are on the crystal's structure and ground state.", "In a wide-gap oxide of Ti, V, Nb, Ta, Mo or W, the gap in r²SCAN is typically 0 to 15% below the measured edge of absorption, by our tests."], "caution": "Some of these results are doubtful; see the notes after them.", "structure": {"origin_choice": 2, "cell": {"a": 6.569, "c": 4.083}, "sites": [["Nb", "2c", 0.25, 0.25, 0.2932], ["As", "2a", 0.25, 0.75, 0], ["O", "2c", 0.25, 0.25, 0.7257], ["O", "8g", 0.0464, 0.6974, 0.7675]], "relaxed_in": "r²SCAN", "starting_structure": "a calculated one, made by putting other elements into a structure from the Materials Project or the Crystallography Open Database and relaxing it with the learned potential PET-OMat"}, "values": {"host_band_gap_eV": 4.83, "stable_charges": null, "transition_levels": [{"charges": "+1/0", "above_valence_band_eV": null, "below_conduction_band_eV": null}, {"charges": "0/-1", "above_valence_band_eV": null, "below_conduction_band_eV": null}, {"charges": "-1/-2", "above_valence_band_eV": 1.95, "below_conduction_band_eV": 2.89, "kind": "hole localised at the defect"}], "formation_energy_with_fermi_level_at_valence_band_top_eV": {"+1": 4.33, "0": null, "-1": 7.34, "-2": 9.29}, "formation_energy_with_fermi_level_in_mid_gap_eV": 4.46, "growth_for_these_energies": {"favours_the_defect": "most", "chemical_potentials_from_elements_at_0_K_eV": {"Pr": -9.07, "Nb": -7.42}, "in_equilibrium_with": ["O₂ gas at 1000 K and 1 bar", "solid PrAsO₄ from the Materials Project"]}, "unpaired_electrons_outside_4f_shells": {"+1": 1, "0": 0, "-1": 1, "-2": 0}, "capture_of_a_carrier": {"charge_before": -1, "captures": "electron", "zero_phonon_line_eV": 2.89, "relaxation_energy_eV": 1.39, "mean_phonon_energy_meV": 71, "huang_rhys_factor": 19.4, "classical_barrier_to_nonradiative_capture_eV": 0.41, "emission_peak_if_radiative_eV": 1.5, "emission_width_at_300_K_eV": 0.79}}, "ground_state": {"method": "r²SCAN", "program": "our DFT code", "energy_above_hull_meV_per_atom": 0, "magnetic_order": "none"}, "notes_on_the_results": {"notes": ["Aligned by the mean electrostatic potential, HSE06's valence-band top lies 0.76 eV below r²SCAN's, and its conduction-band bottom 0.46 eV above r²SCAN's, whose gap is 3.61 eV with the supercell's settings. Unless it is said below, a deep level stays put while those edges move, so its depth changes by that edge's shift.", "The formation energies and levels are from single points in our DFT code with r²SCAN, at the same k-point, on the structures that VASP relaxed: the perfect cell's and the defect's at charges of +2, +1, 0, −1 and −2, and also as the trapped hole distorts it. The elements' energies are our DFT code's too, as the chemical potentials are. The structures, the spins, the orbitals that decide which states count and the relaxation that follows a capture are VASP's. So are r²SCAN's own gap and band edges above, and the energy by which the perfect crystal traps a carrier, which therefore compares only roughly with the energies here. Our DFT code holds the 4f electrons of Pr in the core too, with an f projector that was set by agreement with VASP.", "The charges' crossing (+1/−2) lies 1.65 eV above the valence-band top. At the level (−1/−2) the hole is localised on a pair of O that were 2.33 Å apart. Its energy is taken from the orbital that it empties, in the distorted cell with that orbital filled, since r²SCAN would spread it out, and moves with the valence-band top from r²SCAN to HSE06.", "At a charge of −2, it has 6 O at 2.28 to 2.57 Å, where Nb had 6 O at 1.77 to 2.32 Å, and one O atom has moved 1.2 Å away from the defect's site. At a charge of +1, with one unpaired electron and 87% of the atoms' spin on two O, it has 6 O at 2.18 to 2.54 Å, where Nb had 6 O at 1.77 to 2.32 Å, and lies 0.5 Å off the site, and one O atom has moved 2.1 Å off its site, and two O have formed a bond of 1.35 Å. At a charge of −1 the defect has the localised hole. It is shared by two O, which close from 2.33 to 2.11 Å and hold 48% and 35% of its orbital.", "At a charge of −1 the defect can capture an electron from the conduction-band bottom, which frees 2.89 eV. The atoms then move, by 2.5 amu^½ Å in mass-weighted distance, and give 1.39 eV to phonons, so the emission peaks at 1.50 eV. Of that relaxation, 0.32 eV is the correction for the cell's size, mostly for the ions' polarisation beyond it. The motion and its forces are only those within the cell. By the forces that set off that motion, the phonons' mean energy is 71 meV, and so the Huang–Rhys factor is 19. That makes the band 0.74 eV wide at half its height in the cold, and 0.79 eV at 300 K. The two states' parabolas cross 0.41 eV up, which is the classical barrier to capture without light. Any error in HSE06's gap passes into these energies. Stiff modes rule the phonons' mean energy, so the Huang–Rhys factor is a lower bound. This isn't the light of a transition within Pr's own d or f shells, which wasn't calculated. The electron is taken from its band's edge, though by this method it first traps itself in this crystal, by 0.21 eV, which would lower the zero-phonon line by as much. In our tests in GaN, this method's emission peaks were 0.15 to 0.9 eV too low.", "The closed shell at a charge of 0 came out unstable beside a stable open one, from whose structure it wasn't started. So a lower form or spin of it may have been missed, and its energy and levels aren't settled. By this method a hole also traps itself in the perfect crystal, by 0.60 eV, so no more than the rest of its depth binds it to the defect.", "These numbers aren't settled, and are only for information. The charges that came out stable are +1, −1 and −2. With the Fermi level at the valence-band top, the formation energy came out at 6.08 eV at a charge of 0. Counted from the valence-band top, the runs put the level (+1/−1) at 1.50 eV.", "O₂ is taken as no richer than at 1000 K and 1 bar, and all else is at 0 K. With the Fermi level less than 0.19 eV below the conduction-band bottom its energy is below zero, so it would form until it had pushed the Fermi level back."]}, "run_times": {"this_property": ["Our DFT code, r²SCAN single point, 2 runs: 6 s (14 atoms, 48 k-points) and 47 s (84 atoms, 1 k-point) on 4 vCPUs.", "Our DFT code, r²SCAN single point, 6 runs (84 atoms, 1 k-point): from 10 s (charged cell) to 19 s (spin-polarised, charged cell) on 16 vCPUs (AMD EPYC), summing to 79 s.", "Our DFT code, HSE06 single point with band energies (14 atoms, 45 k-points, bands at 2 k-points): 24 s on 16 vCPUs (Intel Xeon).", "Our DFT code, r²SCAN single point with band energies (14 atoms, 128 k-points, bands at 4 k-points): 11 s on 4 vCPUs (Intel Xeon).", "Our DFT code, r²SCAN DFPT Γ-point phonons, permittivity and Born charges with their ground state (14 atoms, 48 k-points, further k-points of its own for the field's response): 87 s on 4 vCPUs (AMD EPYC).", "pydefect, finite-size charge corrections, 28 runs: 2 to 5 s each on 4 vCPUs, summing to 75 s.", "Our DFT code, r²SCAN single point with band energies (14 atoms, 128 k-points, bands at 16 k-points): 25 s on 4 vCPUs (Intel Xeon).", "Its runs, timed or not, include those on the perfect crystal, and any on an element, but not those behind its hull of competing phases."]}}